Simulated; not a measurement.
{"material": "amorphous SiO₂/largely crystalline HfO₂ with an oxide layer of 50% La and 50% Sm", "family": "dipole layers between amorphous silica and largely crystalline hafnia", "design": {"dopant": "La", "codopant": "Sm", "share": 50}, "added_cations_1e14_per_cm2": {"La": 3.63, "Sm": 3.63}, "method": "Learned potentials made this structure. NEP89 quenched the two films, and PET-MAD relaxed them, and then, with every mass set to 25 u, melted the middle of the stack at 5000 K, held it at 3200 K for 4.5 ps, cooled it to 1400 K in 9 ps and then to 100 K, and relaxed it. r²SCAN in our DFT code at 500 eV (PAW, Γ point, dipole correction) then relaxed it for up to 12 steps, towards 0.12 eV/Å. Atoms tagged 0 stayed where the potentials put them, and those tagged 2 moved as one body. The undoped stacks' and crystalline oxides' values were calculated beforehand in our DFT code, with the same PAW files. A threshold shift is the vacuum step of a blank, which is the same stack with a layer of HfO₂, less this stack's. The learned potential is poor for open 4f shells, so it melted Y in place of Sm, and only the DFT relaxation tells the two apart. There Sm is trivalent, with its 4f electrons held in the core, so their levels are left out of the gap.", "check_against_measurements": "This method missed its check: for six elements, differences between mean shifts were 0.32 V off, where 0.25 was allowed and predicting no change gives 0.44. That supports a large change's direction, and not its size. The other quantities are unchecked. No measured shift was compared for Sm.", "limits": "There is no silicon channel, gate metal or fixed charge, and the layer was put at the interface by hand. The potentials have no explicit long-range electrostatics. PET-MAD's energies favour large dipoles more than r²SCAN's do, so it probably exaggerates differences between layers. The slab's free faces can set its gap. The melt's height is fixed by an assumed volume for each oxide, which the added thickness mostly repeats.", "note": "This is one small glass. Its step scatters from glass to glass by 0.6 to 1.2 V, depending on the layer, so only the mean of many is a prediction. A state's shares are as our DFT code divides it among the atoms, and another division would give other shares.", "caution": "Some of these results are doubtful; see the notes after them.", "zero_of_the_shifts": "The blank only adds HfO₂ to HfO₂, which should shift nothing, yet its vacuum step lies 0.26 ± 0.05 V from that of the stack with no layer, for an unknown cause. So the zero of these shifts is unsure by about that much, and those from the blank were mostly more negative than the measured ones.", "threshold_shift_of_all_cells_V": {"mean": -0.546, "standard_error": 0.072, "cells": 128, "mean_from_the_stack_with_no_layer": -0.282}, "r2SCAN": {"vacuum_step_hafnia_less_silica_eV": -0.848, "slab_gap_eV": 4.049, "highest_filled_state_shares": {"Si": 0.01, "O": 0.96, "Hf": 0.03, "La": 0.0, "Sm": 0.0}, "lowest_empty_state_shares": {"Si": 0.0, "O": 0.44, "Hf": 0.56, "La": 0.0, "Sm": 0.0}, "threshold_shift_V": -0.525, "largest_force_left_eV_per_angstrom": 0.073, "dopants": {"La": {"effective_coordination_number": 5.58, "oxygen_bond_angstrom": 2.409, "share_of_its_oxygens_on_Si": 0.65, "share_of_its_oxygens_on_Hf": 0.5}, "Sm": {"effective_coordination_number": 5.28, "oxygen_bond_angstrom": 2.314, "share_of_its_oxygens_on_Si": 0.62, "share_of_its_oxygens_on_Hf": 0.52}}, "Si_O_Si_bridges": 36, "oxygens_on_one_Si": 24, "O_O_bonds": 0}, "structure_from_the_learned_potentials": {"cell_angstrom": [10.5, 10.5, 29.0], "elements": "Si Si Si O Si O Si O O O O Si Si Si Si O O Si O Si Si O O Si O Si O O Si O O Si O Si O Si Si O Si Si Si O O O O O O O O Si O O O O Si O O O O O O O O O O O O O O O O O O Hf Hf O O O O O O O O O Hf O O O O O O O O Hf O O O Hf O Hf O O Hf O Hf Hf Hf O O O Hf O O Hf Hf O O Hf O O Hf Hf O O O Hf Hf O O Hf Hf O Hf O O O O Hf Hf O O Hf O O O La O La La La O O O Sm Sm O O O Sm O O O O Sm", "tags": "10111100011101110101110110100110100001000111000001010100100100000101011121111211211122212221211122121122112222222211222211212111121121211212122111111111111111111111", "positions_angstrom": [[2.833, 5.601, 11.071], [4.583, 10.281, 5.979], [6.769, 5.347, 10.495], [9.338, 2.413, 11.798], [9.625, 0.922, 11.144], [8.168, 4.536, 9.917], [7.96, 3.932, 8.365], [3.571, 0.845, 5.221], [2.392, 4.998, 7.483], [1.133, 9.832, 14.92], [6.135, 6.592, 9.626], [9.008, 6.904, 15.132], [2.43, 1.911, 5.738], [5.295, 8.886, 15.267], [4.542, 3.124, 10.309], [2.876, 0.522, 9.556], [4.439, 0.126, 7.582], [1.645, 10.172, 10.201], [9.932, 1.533, 7.238], [9.665, 2.728, 13.376], [0.089, 7.906, 18.875], [1.328, 5.592, 11.773], [4.771, 2.489, 8.76], [4.312, 1.03, 15.022], [3.183, 1.149, 13.839], [3.667, 1.329, 8.384], [3.023, 6.404, 9.654], [2.744, 3.464, 5.31], [8.448, 7.494, 6.536], [5.869, 1.327, 14.861], [6.382, 9.428, 16.348], [3.612, 7.319, 6.266], [0.745, 9.266, 9.158], [7.721, 10.218, 5.798], [0.664, 5.128, 5.618], [2.115, 6.365, 8.315], [6.062, 6.389, 8.005], [8.661, 8.348, 15.855], [2.249, 4.91, 5.858], [8.604, 1.15, 8.091], [9.87, 1.815, 5.634], [4.387, 2.009, 11.415], [9.652, 7.698, 10.599], [8.547, 2.178, 14.378], [9.361, 3.34, 5.296], [0.924, 1.578, 5.169], [7.606, 2.42, 7.906], [9.434, 7.773, 7.814], [8.337, 8.736, 5.496], [10.331, 7.883, 9.156], [4.711, 6.505, 7.145], [5.738, 4.138, 10.588], [7.852, 10.403, 7.41], [9.321, 10.325, 12.299], [9.651, 4.77, 6.04], [9.295, 4.494, 7.613], [0.642, 6.473, 8.932], [6.132, 10.405, 5.452], [3.072, 6.178, 5.21], [2.563, 4.015, 13.827], [4.128, 8.732, 5.68], [7.008, 7.414, 7.23], [8.808, 6.131, 5.706], [6.715, 4.896, 7.994], [2.352, 7.602, 7.276], [2.009, 9.308, 11.486], [8.712, 0.802, 5.054], [3.979, 6.05, 12.058], [2.51, 1.845, 7.365], [8.874, 0.881, 9.678], [3.098, 3.984, 10.561], [3.391, 1.817, 16.162], [8.629, 1.672, 23.872], [1.166, 5.255, 14.285], [7.676, 0.209, 19.991], [2.115, 0.838, 19.395], [9.714, 1.504, 20.158], [8.599, 3.423, 21.918], [0.592, 2.004, 13.726], [0.764, 3.554, 19.162], [0.944, 8.658, 23.946], [6.106, 8.905, 13.86], [9.634, 7.147, 13.594], [9.107, 7.271, 18.38], [4.753, 5.16, 22.402], [8.632, 8.664, 23.882], [8.596, 10.412, 21.926], [3.578, 6.114, 17.539], [5.873, 3.414, 22.106], [3.383, 1.665, 23.884], [8.602, 6.922, 21.916], [9.035, 4.02, 17.75], [0.629, 6.917, 22.117], [2.411, 2.757, 19.997], [9.621, 5.32, 20.274], [7.205, 4.75, 19.811], [3.385, 8.656, 23.872], [7.343, 6.914, 23.498], [4.662, 8.561, 20.401], [10.009, 5.168, 22.403], [0.451, 1.369, 16.959], [5.809, 3.59, 17.554], [7.338, 3.418, 23.498], [3.35, 6.894, 21.924], [7.949, 6.606, 19.982], [4.109, 10.237, 19.543], [10.009, 8.663, 22.415], [3.344, 10.417, 21.927], [3.344, 3.405, 21.918], [3.383, 5.151, 23.878], [10.01, 1.666, 22.41], [0.942, 1.666, 23.94], [0.94, 5.166, 23.936], [7.34, 10.416, 23.506], [7.557, 8.683, 17.746], [1.539, 4.421, 16.232], [0.621, 3.416, 22.12], [2.094, 10.412, 23.516], [6.194, 8.661, 23.93], [0.622, 10.413, 22.132], [8.884, 3.471, 19.709], [5.551, 3.487, 19.467], [6.188, 5.165, 23.927], [8.684, 10.36, 18.263], [8.63, 5.172, 23.869], [0.322, 4.966, 17.699], [1.533, 1.183, 15.302], [10.374, 8.695, 20.25], [4.489, 1.775, 20.301], [2.092, 6.908, 23.509], [4.484, 6.948, 19.046], [5.982, 10.399, 18.915], [4.752, 1.665, 22.408], [10.222, 6.097, 15.918], [6.19, 1.671, 23.931], [7.214, 2.208, 19.756], [1.072, 6.659, 18.553], [4.761, 8.66, 22.406], [0.236, 0.421, 18.621], [5.868, 10.415, 22.122], [5.337, 4.435, 14.978], [2.093, 3.412, 23.507], [5.875, 6.91, 22.107], [4.72, 5.271, 20.229], [0.739, 0.96, 10.793], [2.407, 7.98, 16.41], [7.602, 8.661, 19.971], [7.289, 3.747, 15.821], [5.558, 6.257, 13.621], [7.805, 10.366, 14.381], [6.386, 7.084, 18.421], [7.319, 5.861, 11.9], [3.577, 8.824, 18.226], [3.821, 4.109, 16.497], [9.551, 5.826, 11.64], [9.93, 4.335, 13.464], [1.872, 7.09, 14.255], [4.051, 9.933, 15.421], [2.487, 2.47, 12.297], [0.619, 9.082, 17.861], [3.506, 3.496, 18.678], [4.628, 7.462, 15.482], [7.694, 5.977, 15.058], [0.766, 8.68, 13.086]]}, "structure_after_r2SCAN": {"cell_angstrom": [10.5, 10.5, 29.0], "elements": "Si Si Si O Si O Si O O O O Si Si Si Si O O Si O Si Si O O Si O Si O O Si O O Si O Si O Si Si O Si Si Si O O O O O O O O Si O O O O Si O O O O O O O O O O O O O O O O O O Hf Hf O O O O O O O O O Hf O O O O O O O O Hf O O O Hf O Hf O O Hf O Hf Hf Hf O O O Hf O O Hf Hf O O Hf O O Hf Hf O O O Hf Hf O O Hf Hf O Hf O O O O Hf Hf O O Hf O O O La O La La La O O O Sm Sm O O O Sm O O O O Sm", "tags": "10111100011101110101110110100110100001000111000001010100100100000101011121111211211122212221211122121122112222222211222211212111121121211212122111111111111111111111", "positions_angstrom": [[2.918, 5.546, 11.029], [4.583, 10.281, 5.979], [6.785, 5.351, 10.483], [9.412, 2.4, 11.728], [9.622, 0.882, 11.114], [8.189, 4.54, 9.896], [7.96, 3.932, 8.365], [3.571, 0.845, 5.221], [2.392, 4.998, 7.483], [1.159, 9.724, 14.921], [6.136, 6.588, 9.619], [9.08, 6.835, 15.069], [2.43, 1.911, 5.738], [5.325, 8.713, 15.214], [4.619, 3.092, 10.308], [2.872, 0.569, 9.568], [4.439, 0.126, 7.582], [1.674, 10.121, 10.139], [9.932, 1.533, 7.238], [9.679, 2.65, 13.33], [0.139, 7.804, 18.777], [1.431, 5.465, 11.742], [4.771, 2.489, 8.76], [4.286, 0.816, 14.894], [3.14, 0.962, 13.737], [3.667, 1.329, 8.384], [3.043, 6.39, 9.63], [2.744, 3.464, 5.31], [8.448, 7.494, 6.536], [5.829, 1.134, 14.696], [6.39, 9.32, 16.272], [3.612, 7.319, 6.266], [0.777, 9.284, 9.041], [7.721, 10.218, 5.798], [0.664, 5.128, 5.618], [2.115, 6.365, 8.315], [6.062, 6.389, 8.005], [8.708, 8.278, 15.762], [2.249, 4.91, 5.858], [8.604, 1.15, 8.091], [9.87, 1.815, 5.634], [4.486, 1.975, 11.407], [9.742, 7.778, 10.606], [8.51, 2.108, 14.27], [9.361, 3.34, 5.296], [0.924, 1.578, 5.169], [7.606, 2.42, 7.906], [9.434, 7.773, 7.814], [8.337, 8.736, 5.496], [10.356, 7.916, 9.132], [4.711, 6.505, 7.145], [5.815, 4.101, 10.584], [7.852, 10.403, 7.41], [9.26, 10.308, 12.255], [9.651, 4.77, 6.04], [9.295, 4.494, 7.613], [0.642, 6.478, 8.941], [6.132, 10.405, 5.452], [3.072, 6.178, 5.21], [2.624, 3.893, 13.863], [4.128, 8.732, 5.68], [7.008, 7.414, 7.23], [8.808, 6.131, 5.706], [6.715, 4.896, 7.994], [2.352, 7.602, 7.276], [2.113, 9.18, 11.328], [8.712, 0.802, 5.054], [4.069, 6.011, 11.987], [2.51, 1.845, 7.365], [8.881, 0.852, 9.657], [3.187, 3.955, 10.492], [3.417, 1.6, 16.077], [8.675, 1.554, 23.765], [1.197, 5.143, 14.266], [7.708, 0.084, 19.894], [2.163, 0.723, 19.286], [9.764, 1.386, 20.067], [8.644, 3.305, 21.81], [0.564, 1.883, 13.713], [0.815, 3.438, 19.077], [0.99, 8.54, 23.838], [6.109, 8.706, 13.791], [9.702, 7.034, 13.532], [9.165, 7.16, 18.288], [4.799, 5.042, 22.295], [8.678, 8.547, 23.774], [8.642, 10.294, 21.818], [3.593, 5.979, 17.482], [5.919, 3.296, 21.998], [3.429, 1.547, 23.777], [8.647, 6.805, 21.809], [9.082, 3.933, 17.668], [0.674, 6.799, 22.009], [2.465, 2.638, 19.896], [9.676, 5.206, 20.163], [7.249, 4.63, 19.709], [3.43, 8.538, 23.765], [7.388, 6.796, 23.391], [4.69, 8.442, 20.299], [10.055, 5.051, 22.296], [0.447, 1.275, 16.916], [5.875, 3.417, 17.453], [7.383, 3.3, 23.391], [3.395, 6.776, 21.817], [7.991, 6.492, 19.874], [4.147, 10.115, 19.43], [10.055, 8.546, 22.308], [3.389, 10.299, 21.82], [3.39, 3.287, 21.811], [3.428, 5.034, 23.771], [10.055, 1.548, 22.303], [0.988, 1.549, 23.833], [0.985, 5.048, 23.829], [7.386, 10.298, 23.399], [7.594, 8.57, 17.637], [1.507, 4.266, 16.171], [0.667, 3.298, 22.012], [2.139, 10.294, 23.408], [6.239, 8.544, 23.822], [0.668, 10.296, 22.025], [8.925, 3.35, 19.614], [5.607, 3.359, 19.358], [6.234, 5.047, 23.82], [8.721, 10.232, 18.184], [8.675, 5.055, 23.762], [0.362, 4.872, 17.66], [1.528, 1.075, 15.275], [10.433, 8.602, 20.149], [4.539, 1.651, 20.205], [2.138, 6.79, 23.402], [4.529, 6.832, 18.949], [6.024, 10.284, 18.821], [4.798, 1.548, 22.301], [10.304, 6.055, 15.865], [6.236, 1.553, 23.824], [7.263, 2.082, 19.66], [1.142, 6.57, 18.495], [4.806, 8.542, 22.298], [0.275, 0.289, 18.556], [5.914, 10.297, 22.014], [5.486, 4.297, 14.844], [2.139, 3.294, 23.4], [5.92, 6.792, 22.0], [4.774, 5.157, 20.126], [0.74, 0.847, 10.799], [2.431, 7.845, 16.357], [7.637, 8.533, 19.879], [7.407, 3.686, 15.782], [5.64, 6.156, 13.579], [7.735, 10.273, 14.199], [6.436, 6.964, 18.32], [7.365, 5.881, 11.862], [3.65, 8.718, 18.107], [3.864, 3.972, 16.329], [9.642, 5.746, 11.513], [9.975, 4.245, 13.446], [1.956, 6.951, 14.201], [4.046, 9.72, 15.28], [2.466, 2.385, 12.207], [0.655, 8.974, 17.756], [3.56, 3.373, 18.589], [4.709, 7.278, 15.486], [7.774, 5.901, 15.011], [0.855, 8.59, 13.019]]}, "notes_on_the_results": {"known_limit": "Where our DFT code holds a lanthanide's 4f shell in the core, it uses pslibrary's PAW files with an added f projector. That projector was set by agreement with VASP, so a repeat in VASP isn't wholly independent. "}, "run_times": ["melt and quench of 2 cells with the learned potential PET-MAD, 64 runs (164 atoms): 2,513 to 6,662 s each on 4 vCPUs (AMD EPYC, Intel Xeon).", "r²SCAN relaxation in our DFT code, 128 runs (164 atoms): 166 to 1,082 s each on 16 vCPUs (AMD EPYC, Intel Xeon).", "HSE06 single point in our DFT code, 4 runs (164 atoms): 564 to 1,004 s each on 16 vCPUs (AMD EPYC, Intel Xeon)."]}